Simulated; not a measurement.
{"formula": "MgZrPdAu", "space_group": "F-43m", "property": "Bader charges", "method": {"name": "r²SCAN, with Bader's analysis of the density", "program": "our DFT code", "known_error": "In our tests on over 100 crystals, our DFT code's and VASP's mean charges of an element differed by 0.01 e in the median, and by about 0.3 e at most, in perchlorates, where our DFT code's match a calculation with all the electrons."}, "notes": ["A Bader charge is not an oxidation state: in a salt it's usually smaller, and in an alloy it also counts how the atoms share the space.", "Our own script averages the atoms' charges, and gives any maximum of the density on a bond between two like atoms of a non-metal or metalloid to those atoms.", "Electrons between the atoms, as in an electride, count as an atom's unless the density has a maximum there.", "The values leave out spin–orbit coupling."], "values": {"mean_charges_e": {"Mg": 1.59, "Zr": 1.71, "Pd": -1.47, "Au": -1.83}, "mean_basin_volumes_Å3": {"Mg": 5.8, "Zr": 13.9, "Pd": 24.5, "Au": 27.8}}, "structure": {"cell": {"a": 6.606}, "sites": [["Mg", "4a", 0, 0, 0], ["Zr", "4b", 0.5, 0.5, 0.5], ["Pd", "4c", 0.25, 0.25, 0.25], ["Au", "4d", 0.75, 0.75, 0.75]], "relaxed_in": "r²SCAN", "starting_structure": "a calculated one from the Open Quantum Materials Database"}, "ground_state": {"method": "r²SCAN", "program": "our DFT code", "energy_above_hull_meV_per_atom": 8, "magnetic_order": "none"}, "run_times": {"this_property": ["Our DFT code, r²SCAN single point with Bader charges (4 atoms, 14×14×14 k-mesh): 12 s on 4 vCPUs (AMD EPYC)."]}}